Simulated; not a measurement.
{"formula": "EuAu3(CN)6·3H2O", "space_group": "P6_3/mcm", "property": "band gap", "method": {"name": "HSE06, without phonons or spin–orbit coupling", "program": "dft", "known_error": "We have no test on trivalent europium, whose empty 4f level may set the gap, and in our tests on three chalcogenides of divalent europium, whose gaps start from 4f levels, HSE06 was 1 to 1.5 eV narrower than the measured gap."}, "notes": ["The least direct gap is taken within one spin.", "HSE06 with spin–orbit coupling isn't set up here for magnets.", "Spin–orbit coupling, which is left out, splits a partly filled f shell, and may change this gap markedly.", "The remaining notes are on the crystal's structure and ground state.", "r²SCAN can make the volume of a compound of divalent Eu 5% too small. It also binds trivalent Eu too weakly, by about 0.6 eV for each Eu atom beyond its usual error, in our test against measurement."], "caution": "The crystal's structure or ground state is in some doubt; see the notes after the results.", "values": {"band_gap_eV": 0.2, "gap_type": "indirect, but nearly direct", "valence_top_at": "Γ", "conduction_bottom_at": "M", "least_direct_gap_eV": 0.22, "least_direct_gap_at": "Γ", "band_gap_with_spin_orbit_eV": null}, "structure": {"cell": {"a": 6.277, "c": 19.092}, "sites": [["Eu", "2a", 0, 0, 0.25], ["Au", "6f", 0.5, 0, 0], ["C", "12k", 0.361, 0, 0.0932], ["O", "6g", 0.6173, 0, 0.25], ["N", "12k", 0.2767, 0, 0.1473], ["H", "12k", 0.4755, 0, 0.7093]], "relaxed_in": "r²SCAN+rVV10", "starting_structure": "a measured one from the Crystallography Open Database"}, "ground_state": {"method": "r²SCAN+rVV10", "program": "dft", "energy_above_hull_meV_per_atom": 274, "band_gap_eV": 0.0, "band_gap_with_spin_orbit_eV": 0.0, "magnetic_order": "ferromagnetic", "kind_of_order_is_decided_in_this_method": false}, "notes_on_the_results": {"notes": ["Both edges belong to the majority spin.", "The remaining notes are on the crystal's structure and ground state.", "Its volume ends 7% smaller than in the measured structure from which it began.", "Its Eu has a moment of about 6 μB, which marks it as trivalent, or nearly so. The real trivalent ion has no moment in its ground state, since its orbital moment, which is left out here, cancels its spin. r²SCAN+rVV10 also puts its one empty majority-spin 4f level at or just above the Fermi level, which closes any real gap or makes it far too narrow.", "The magnetic order is undecided, since the lowest states are too close to rank with confidence.", "A distortion to a lower symmetry shifts atoms by up to 0.02 Å, which is averaged out in the structure that is given.", "The ground state's Fermi level lies about 0.2 eV below a gap of about 1.7 eV, with 2 holes between them for every 50 atoms. A functional without exact exchange, or a high symmetry, can spread out a carrier that the real crystal traps. r²SCAN puts europium's filled 4f states too high, which often closes a gap, and then makes its magnetic order unreliable. In that functional the crystal's electrons nearly fill whole bands, so the real one may well be a semiconductor.", "r²SCAN+rVV10 can choose the wrong magnetic order in a metal."]}, "run_times": {"this_property": ["HSE06 single point with band energies, 3 runs (50 atoms, 16 k-points, spin-polarised): from 1.7 min (bands at 4 k-points) to 2.3 min (bands at 7 k-points) on 32 vCPUs (AMD EPYC), summing to 6.2 min.", "PBEsol+U single point, 2 runs (50 atoms, 9 k-points, spin-polarised): 28 to 30 s each on 4 vCPUs (AMD EPYC).", "PBEsol+U search for the lowest filling of the orbitals (50 atoms, 9 k-points, spin-polarised, light settings): 9.2 min on 4 vCPUs (AMD EPYC).", "Together these used 4.0 vCPU-hours."]}}